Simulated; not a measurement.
{"material": "rutile TiO₂ with 1 Al for Ti and 1 interstitial H in 8 formula units, in the lowest arrangement found, as a (001) film at 0% biaxial strain", "wanted": "its permittivity, soft modes and gap, as a capacitor's dielectric", "series": ["rutile TiO₂ with 1 Al for Ti in 8 formula units, made neutral, in the lowest arrangement found, as a (001) film at 0% biaxial strain: what makes it neutral changes", "rutile TiO₂ with 1 Al for Ti and 1 interstitial H in 8 formula units, in the lowest arrangement found, as a (hkl) film at 0% biaxial strain: the film's plane changes", "rutile TiO₂ with 1 Al for Ti and 1 interstitial H in 8 formula units, in the lowest arrangement found, as a (001) film under biaxial strain: the strain changes"], "method": "Plane-wave PAW DFT in VASP 6.6.1 (a patched build, r10), at 0 K and without spin, in a neutral periodic cell, Ti₇AlHO₁₆. It has a cutoff of 600 eV, mostly the GW potentials, a correction for Pulay stress, and 16 k-points, moved a quarter of a step off Γ. The learned potential PET-MAD relaxed all 5 distinct arrangements of the added and missing atoms, and the film keeps the stress-free cell's. It then searched for distortions from 33 shaken starts, and PBEsol relaxed its lowest minimum. The arrangements had two searches, of which the second and longer favoured symmetric ones, and replaced the first only if PBEsol put it 3 meV per formula unit lower. Each functional relaxed the atoms and the lattice itself, and went on downhill wherever a vibration at Γ was unstable, alone or with a strain, whose stiffness was taken from the learned potential. So only distortions with this cell's period were tried. The film is a bulk cell with no surfaces, which can stretch and shear out of its plane. Its strain is counted from the stress-free cell's lattice in the same functional, with the shear that its dopants' order gives it, and is positive in tension. Force constants are by central differences: along all 72 directions in PBEsol, and along the soft and polar ones (14 in r²SCAN+rVV10 and 17 in the LDA) in the others, with PBEsol's between the rest. Optical permittivities and Born charges are by perturbation theory, which VASP doesn't have for meta-GGAs. So each permittivity that is labelled r²SCAN+rVV10 has that functional's structure and forces, but PBEsol's optical part and Born charges on that structure. For fields of 1 MV/cm, the atoms are relaxed at fixed strain under the field's forces on their zero-field Born charges, with the symmetry that the field leaves. Gaps are on a finer mesh through Γ. A hybrid's is for the r²SCAN+rVV10 structure, as PBEsol's gap there plus the hybrid's change from it on a coarse mesh. The dielectric-dependent hybrid is PBE0 with its share of exact exchange set to 1 over PBEsol's mean optical permittivity there.", "definitions": "Permittivities are relative and at fixed strain, for one domain with classical ions at 0 K, and have no part from moving walls, hopping defects or carriers. a, b and c are the conventional axes of the ideal rutile structure, as this cell deforms them. Where it shears them, values along a, b and c are along the three perpendicular directions that lie nearest to them. A mean is a third of the trace. A numerical range is for every force constant being 0.1 eV/Å² stiffer or softer, and a permittivity is given as over a value where a direction that carries a dipole is too flat to resolve. The permittivity between two fields is the change in electric displacement over the change in field, each applied to the relaxed cell. An axis's soft mode is the lowest transverse vibration that gives at least a tenth of the ions' permittivity along it, or else the one that gives most. Where several give about a tenth, a slight change in the forces can change which that is. Even with no strain, a film's plane can split equal vibrations, and so their share. A negative frequency is an imaginary one. A polar distortion is one that allows a polarisation which the ions on their ideal sites wouldn't, and may be only a dopant's off-centring. Shifts are from the nearest ideal sites, less the anions' mean shift. Their polarisation has no part from the electrons, and includes that of the atoms that move around a dopant or vacancy, which isn't ferroelectricity. Space groups hold within 0.012 Å, and coordinations are Hoppe's effective ones. A cell's framework is the bonds of the cations on Ti's sites, up to 1.3 times each one's mean length. The cell counts as its phase while it keeps most of the ideal framework's bonds, gains few others, and keeps roughly its shape, so it may be tilted, distorted, or rebuilt around a dopant.", "known_errors": ["Against measurements, where the first method is judged by marks that were set beforehand. In these checks alone, a cell with any polar distortion counts as having a 1/ε of 0, since none of the measured crystals is ferroelectric.", "1/ε of rutile, anatase, SnO₂ and GeO₂ at room temperature, in r²SCAN+rVV10, PBEsol and the LDA: 7 values are off by a mean 27%, 31% and 21%, or with signs −23%, −31% and −19% (mark 20%). That misses.", "1/ε of rutile, titanates and BaZrO₃ under 50 K, in r²SCAN+rVV10, PBEsol and the LDA: 6 values are off by a mean 32%, 49% and 31%, or with signs −27%, −49% and −2.7% (mark 20%). That misses.", "1/ε between undoped oxides or their axes, in r²SCAN+rVV10, PBEsol and the LDA: 20 changes are off by 23%, 24% and 26% of their mean size (mark 50%); the sign is right in 20, 20 and 20 of 20 (mark 80%). That passes. Scored again afterwards, with each polar cell's own permittivity: 20 changes are off by 24%, 26% and 26% of their mean size; the sign is right in 20, 19 and 20 of 20.", "1/ε with doping or alloying, in rutile, perovskites and MgO, where Al in rutile has only a sign, in r²SCAN+rVV10, PBEsol and the LDA: 7 changes are off by 132%, 122% and 136% of their mean size (mark 50%); the sign is right in 8, 5 and 7 of 10 (mark 80%). That misses. Scored again afterwards, with each polar cell's own permittivity: 7 changes are off by 62%, 72% and 63% of their mean size; the sign is right in 8, 6 and 7 of 10.", "Anatase's soft mode under strain, with no measurement on strained rutile, in r²SCAN+rVV10, PBEsol and the LDA: 3 changes are off by 113%, 121% and 62% of their mean size (mark 50%); the sign is right in 3, 3 and 3 of 3 (mark 100%). That misses.", "SrTiO₃'s permittivity between ±1 MV/cm at room temperature, from a fit that is probably extrapolated, and which of two directions in rutile a field lowers more, in r²SCAN+rVV10, PBEsol and the LDA: 1 value is off by 39%, 54% and 17%, or with signs 39%, 54% and 17% (mark 30%); the sign is right in 1, 1 and 1 of 1 (mark 100%). That misses.", "Undoped oxides' soft modes at room temperature, in r²SCAN+rVV10, PBEsol and the LDA: 11 values are off by a mean 17%, 27% and 15%, or with signs −14%, −27% and −9% (mark 15%). That misses.", "Lattice constants from rutile to RuO₂, IrO₂ and SnO₂, in r²SCAN+rVV10, PBEsol and the LDA: 6 changes are off by 10%, 17% and 16% of their mean size (mark 20%); the sign is right in 6, 6 and 6 of 6 (mark 100%). That passes.", "Undoped oxides' lattice constants at room temperature, in r²SCAN+rVV10, PBEsol and the LDA: 12 values are off by a mean 0.2%, 0.3% and 1.2%, or with signs −0.2%, −0.3% and −1.2% (mark 0.5%). That passes.", "Undoped oxides' optical permittivity, which for the first method is PBEsol's on its structure, in r²SCAN+rVV10, PBEsol and the LDA: 7 values are off by a mean 15%, 16% and 15%, or with signs 15%, 16% and 15% (mark 10%). That misses.", "Undoped oxides' gaps, mostly optical ones, in HSE06, the dielectric-dependent hybrid, r²SCAN+rVV10, PBEsol and the LDA: 18 values are off by a mean 8%, 6%, 29%, 42% and 40%, or with signs −2.6%, 3.0%, −29%, −42% and −40% (mark 10%); 11 changes are off by 38%, 20%, 38%, 48% and 43% of their mean size (mark 50%); the sign is right in 10, 11, 10, 9 and 10 of 11 (mark 80%). That passes.", "Undoped rutile TiO₂ is much too soft here. Its permittivity in r²SCAN+rVV10 is about 270 along a and 440 along c, against a measured 90 and 167 at room temperature, and 115 and 251 at 4 K (Samara and Peercy). So it probably turns polar too readily with strain or dopants. In PBEsol even the stress-free crystal distorts, by its vibration at (½, ½, ¼), which the real one doesn't.", "A ferroelectric cell's permittivity is that of one frozen domain. So a dopant or strain that makes it more polar can lower it here, and yet raise it at room temperature, by bringing the Curie point nearer. No such permittivity has a check against measurements.", "A finer k-mesh moved a soft mode's force constant by up to 0.1 eV/Å² in rutile, anatase and SrTiO₃, which is about 3% of a permittivity of 100, and 30% of one of 1,000. Equivalent axes can differ by as much. Four cases were repeated whole on finer meshes, which moved their gaps by under 1%.", "In the first 63 repeats in Quantum ESPRESSO, with other potentials, PBEsol's 1/ε differed by a median 3%. Soft crystals differed more: KTaO₃'s permittivity was about 330 here and 2,500 there, and BaO's 109 and 75.", "A doped cell is one arrangement, and not an average over them. So the arrangement, and the cell's shape, can decide the sign of a change, and of a trend with the share.", "The learned potential slightly favours polar forms. Of the first 135 cells that were searched again from another seed, two ended lower, by 1 and 4 meV per formula unit. "], "static_permittivity_normal_to_the_film": {"r²SCAN+rVV10": 125, "PBEsol": 178, "LDA": 123}, "static_permittivity_along_a_b_c": {"r²SCAN+rVV10": [88.7, 77.1, 125], "PBEsol": [96.7, 85.0, 178], "LDA": [130, 99.9, 123]}, "mean_static_permittivity": {"r²SCAN+rVV10": 97.1, "PBEsol": 120, "LDA": 118}, "principal_static_permittivities": {"r²SCAN+rVV10": [71.2, 88.7, 131], "PBEsol": [79.9, 94.9, 185], "LDA": [73.0, 122, 159]}, "optical_permittivity_along_a_b_c": {"PBEsol on the r²SCAN+rVV10 structure": [6.5, 6.41, 7.49], "PBEsol": [6.45, 6.37, 7.46], "LDA": [6.62, 6.52, 7.57]}, "normal to the film": {"static_permittivity's_numerical_range": {"r²SCAN+rVV10": [120, 131], "PBEsol": [167, 191], "LDA": [119, 129]}, "permittivity_between_fields_of_±1_MV_per_cm": {"r²SCAN+rVV10": 118, "PBEsol": 153, "LDA": 116}, "polarisation_gained_in_each_field_uC_per_cm2": {"r²SCAN+rVV10": [10.21, 10.56], "PBEsol": [13.56, 13.39], "LDA": [10.2, 10.25]}, "energy_stored_in_each_field_J_per_cm3": {"r²SCAN+rVV10": [4.89, 5.13], "PBEsol": [6.25, 6.21], "LDA": [4.93, 4.97]}}, "soft_mode_along_a_b_c_per_cm": {"r²SCAN+rVV10": [102, 128, 109], "PBEsol": [98, 74, 94], "LDA": [48, 48, 110]}, "its_share_of_the_ions'_permittivity": {"r²SCAN+rVV10": [0.22, 0.16, 0.26], "PBEsol": [0.32, 0.11, 0.64], "LDA": [0.35, 0.31, 0.21]}, "the_cell's_lowest_and_highest_optical_vibration_per_cm": {"PBEsol": [68, 3246]}, "gap_eV": {"r²SCAN+rVV10": 2.51, "PBEsol": 2.15, "LDA": 2.15, "HSE06": 3.72, "dielectric-dependent hybrid": 3.49}, "dielectric-dependent_hybrid's_share_of_exact_exchange": 0.147, "space_group": {"r²SCAN+rVV10": "P1, whose arrangement is itself polar", "PBEsol": "P1, whose arrangement is itself polar", "LDA": "P1, whose arrangement is itself polar"}, "a_b_c_A": {"r²SCAN+rVV10": [4.637, 4.521, 2.942], "PBEsol": [4.648, 4.526, 2.935], "LDA": [4.615, 4.464, 2.913]}, "angles_deg": {"r²SCAN+rVV10": [89.9, 90.0, 89.2], "PBEsol": [89.8, 89.9, 89.2], "LDA": [89.9, 90.0, 89.3]}, "volume_per_formula_unit_A3": {"r²SCAN+rVV10": 30.84, "PBEsol": 30.87, "LDA": 30.01}, "mean_polar_shift_of_Ti_along_a_b_c_A": {"r²SCAN+rVV10": [-0.003, -0.041, -0.048], "PBEsol": [-0.004, -0.046, -0.053], "LDA": [0.008, -0.029, -0.046]}, "polarisation_of_the_ions'_shifts_by_formal_charges_uC_per_cm2": {"r²SCAN+rVV10": 10.6, "PBEsol": 11.9, "LDA": 8.9}, "as_a_film": {"normal_along_a_b_c": [0.0, 0.0, 1.0], "mean_stress_in_the_plane_GPa": {"r²SCAN+rVV10": 0.0, "PBEsol": 0.0, "LDA": 0.0}, "energy_over_the_stress-free_cell_meV_per_formula_unit": {"r²SCAN+rVV10": 0.0, "PBEsol": 0.0, "LDA": 0.0}}, "what_explains_them_in_r²SCAN+rVV10": {"by_element": {"Al": {"mean_bond_A": 1.916, "shortest_bond_A": 1.888, "coordination": 6.0, "largest_shift_A": 0.02, "mean_PBEsol_born_charge_along_a_b_c_e": [3.53, 3.59, 3.88]}, "Ti": {"mean_bond_A": 1.945, "shortest_bond_A": 1.828, "coordination": 5.7, "largest_shift_A": 0.23, "mean_PBEsol_born_charge_along_a_b_c_e": [5.89, 5.72, 6.93]}, "O": {"largest_shift_A": 0.22, "mean_PBEsol_born_charge_along_a_b_c_e": [-2.84, -2.77, -3.3]}, "H": {"mean_bond_A": 0.979, "shortest_bond_A": 0.979, "coordination": 1.0, "largest_shift_A": 0.22, "mean_PBEsol_born_charge_along_a_b_c_e": [0.59, 0.75, 0.46]}}, "framework's_bonds": {"ideal": 48, "lost": 0, "new": 0}, "valence_edge": {"over_the_mean_potential_at_the_oxygen_cores_eV": 122.65, "elements'_shares": {"O": 0.97}}, "conduction_edge": {"over_the_mean_potential_at_the_oxygen_cores_eV": 125.16, "elements'_shares": {"Ti": 0.94, "O": 0.06}}}, "changes": {"from": "rutile TiO₂ with 1 Al for Ti and 1 interstitial H in 8 formula units, in the lowest arrangement found, stress-free", "1000 over the mean static permittivity": {"r²SCAN+rVV10": 0.0, "PBEsol": 0.0, "LDA": 0.1, "methods_agree_on_the_sign": "too close to tell"}, "the gap, in eV": {"r²SCAN+rVV10": 0.0, "PBEsol": 0.0, "LDA": 0.0, "HSE06": 0.0, "dielectric-dependent hybrid": 0.0, "methods_agree_on_the_sign": "too close to tell"}}, "r²SCAN+rVV10_structure": {"cell_A": [[4.669, 4.552, 0.007], [4.606, -4.489, -0.004], [-4.639, -0.039, -5.886]], "fractional_positions": {"Al": "0.3725 0.8718 0.7452", "Ti": "0.1227 0.6451 0.2683; 0.8829 0.3918 0.7643; 0.2411 0.2570 0.5034; 0.6215 0.1320 0.2673; 0.0321 0.0149 0.9994; 0.7377 0.7533 0.4990; 0.4865 0.4840 0.9928", "O": "0.3861 0.1731 0.7492; 0.3640 0.5712 0.7480; 0.0580 0.7636 0.5050; 0.4473 0.7440 0.5040; 0.1148 0.3227 0.2476; 0.1348 0.9311 0.2454; 0.1959 0.4894 0.0002; 0.8649 0.0739 0.7490; 0.8890 0.6814 0.7500; 0.5535 0.2607 0.5005; 0.9438 0.2404 0.4982; 0.6363 0.4248 0.2473; 0.3107 0.0084 0.9915; 0.6945 0.9617 0.9871; 0.6145 0.8202 0.2477; 0.8025 0.5219 0.0002", "H": "0.7199 0.8119 0.9894"}}, "run_times": ["a search with the learned potential PET-MAD, 2 runs (25 atoms): 112 to 136 s each on 16 vCPUs (AMD EPYC).", "a search with the learned potential PET-MAD (25 atoms): 141 s on 32 vCPUs (AMD EPYC).", "PBEsol relaxation in VASP, 8 runs (25 atoms): 234 to 431 s each on 16 vCPUs (AMD EPYC, Intel Xeon).", "PBEsol forces on displaced atoms in VASP, 24 runs (25 atoms): 634 to 1,210 s each on 16 vCPUs (AMD EPYC, Intel Xeon).", "r²SCAN+rVV10 relaxation in VASP, 2 runs (25 atoms): 1,122 to 1,135 s each on 16 vCPUs (AMD EPYC).", "PBEsol permittivity and Born charges by perturbation theory in VASP, 3 runs (25 atoms): 965 to 1,476 s each on 16 vCPUs (AMD EPYC, Intel Xeon).", "r²SCAN+rVV10 forces on displaced atoms in VASP, 16 runs (25 atoms): 621 to 1,099 s each on 16 vCPUs (AMD EPYC, Intel Xeon).", "r²SCAN+rVV10 relaxation under constant forces in VASP, 2 runs (25 atoms): 1,213 to 1,521 s each on 16 vCPUs (AMD EPYC, Intel Xeon).", "r²SCAN+rVV10 levels on a fine mesh in VASP (25 atoms): 596 s on 16 vCPUs (AMD EPYC).", "PBEsol relaxation under constant forces in VASP, 2 runs (25 atoms): 397 to 490 s each on 16 vCPUs (AMD EPYC).", "PBEsol levels on a fine mesh in VASP, 3 runs (25 atoms): 139 to 289 s each on 16 vCPUs (AMD EPYC, Intel Xeon).", "LDA relaxation in VASP, 2 runs (25 atoms): 332 to 602 s each on 16 vCPUs (AMD EPYC, Intel Xeon).", "LDA forces on displaced atoms in VASP, 8 runs (25 atoms): 395 to 692 s each on 16 vCPUs (AMD EPYC, Intel Xeon).", "LDA permittivity and Born charges by perturbation theory in VASP (25 atoms): 1,065 s on 16 vCPUs (Intel Xeon).", "LDA relaxation under constant forces in VASP, 2 runs (25 atoms): 309 to 411 s each on 16 vCPUs (AMD EPYC).", "LDA levels on a fine mesh in VASP (25 atoms): 251 s on 16 vCPUs (AMD EPYC).", "HSE06 single point in VASP, 2 runs (25 atoms): 491 to 604 s each on 32 vCPUs (AMD EPYC, Intel Xeon).", "dielectric-dependent hybrid single point in VASP (25 atoms): 671 s on 32 vCPUs (AMD EPYC)."]}